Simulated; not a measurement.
{"material": "amorphous Ta₇₅Ti₁₄Hf₁₁ oxide", "nominal_atomic_percent": {"Hf": 3.26, "O": 70.37, "Ta": 22.22, "Ti": 4.15}, "how_its_cells_were_made": "The learned potential PET-MAD-S 1.6 cooled 6 melts of about 99 atoms (starting temperature 4100 to 4500 K) at 91 to 98 K/ps, with its pressure corrected to DFT's, to 45% of their starting temperature, and then to 300 K in a few ps. VASP, in r²SCAN+rVV10 without spin, then relaxed each glass's atoms and volume at 0 K. Springs kept the hot anions from pairing. So fast a quench leaves more disorder than a real glass has, and the composition may really crystallise or unmix.", "cell": "Number 4 of 6. One cell's values scatter about the glass's.", "atoms_in_the_cell": {"Hf": 3, "O": 69, "Ta": 22, "Ti": 4}, "structure": {"method": "A learned potential's quench, last relaxed in r²SCAN+rVV10 by our DFT code.", "cubic_cell_side_angstrom": 10.961, "positions_angstrom": {"Hf": [[1.76, 1.13, 2.73], [3.45, 4.01, 3.09], [9.74, 0.58, 7.36]], "O": [[3.33, 8.03, 10.5], [5.67, 5.03, 6.15], [2.8, 10.66, 9.89], [3.1, 4.1, 5.19], [10.53, 5.45, 8.72], [0.85, 10.77, 8.11], [2.67, 1.74, 6.98], [4.4, 4.95, 9.65], [7.29, 3.39, 5.26], [1.44, 4.0, 7.92], [1.4, 10.3, 3.67], [1.19, 2.16, 4.5], [6.37, 8.54, 9.07], [6.92, 9.33, 6.39], [0.17, 1.92, 1.74], [2.01, 5.83, 10.23], [5.31, 0.06, 4.63], [8.81, 4.12, 7.64], [2.64, 9.67, 6.7], [8.17, 8.11, 1.46], [6.51, 8.45, 3.57], [10.91, 2.34, 6.97], [5.38, 3.25, 3.16], [3.88, 9.08, 3.9], [7.59, 6.24, 4.7], [6.41, 3.89, 0.32], [2.35, 10.75, 1.36], [4.81, 7.68, 5.9], [7.82, 10.34, 0.4], [3.67, 5.36, 1.53], [4.91, 0.9, 1.39], [2.61, 6.75, 4.54], [0.98, 7.62, 7.89], [9.77, 9.29, 7.42], [1.38, 4.68, 2.8], [4.82, 5.53, 3.85], [9.86, 3.39, 4.26], [10.82, 10.72, 5.77], [7.19, 1.17, 3.21], [8.59, 5.46, 10.63], [5.7, 6.99, 0.3], [4.07, 2.3, 10.11], [0.6, 4.83, 5.54], [0.31, 3.34, 10.21], [10.45, 9.34, 2.16], [5.92, 2.73, 7.89], [8.92, 8.85, 4.31], [5.33, 9.75, 0.13], [8.5, 1.22, 5.97], [9.91, 6.56, 3.49], [7.27, 5.75, 2.29], [4.67, 0.13, 8.43], [3.04, 5.98, 7.34], [9.43, 1.94, 8.94], [0.4, 8.78, 10.63], [6.45, 1.4, 10.11], [9.74, 0.7, 3.57], [8.29, 7.04, 7.66], [3.46, 1.82, 3.56], [7.85, 3.55, 2.93], [8.58, 2.52, 0.48], [0.64, 8.43, 5.06], [6.79, 4.91, 8.74], [8.64, 8.34, 9.98], [10.07, 0.1, 10.83], [2.48, 2.91, 1.53], [2.07, 8.1, 1.89], [8.19, 10.78, 8.61], [10.09, 4.49, 1.73]], "Ta": [[1.47, 5.85, 8.48], [7.88, 8.89, 7.95], [9.62, 9.31, 0.47], [1.59, 3.1, 6.01], [5.62, 9.17, 4.95], [3.93, 6.24, 10.94], [6.63, 4.81, 3.97], [8.42, 1.0, 10.35], [10.37, 9.97, 4.02], [4.01, 6.0, 5.71], [2.22, 8.43, 3.72], [8.12, 4.34, 1.13], [5.3, 1.3, 3.13], [4.73, 0.47, 10.37], [2.83, 0.13, 7.9], [5.54, 3.43, 9.68], [2.09, 9.25, 0.27], [10.78, 4.96, 3.83], [0.68, 9.17, 6.87], [8.51, 2.04, 4.26], [0.69, 3.51, 1.05], [6.76, 8.51, 10.95]], "Ti": [[8.19, 7.41, 3.32], [8.56, 5.66, 8.78], [6.9, 3.96, 7.07], [10.53, 3.47, 8.44]]}}, "density": {"method": "The volume that VASP's r²SCAN+rVV10 gave after the learned potential's quench.", "known_error": "It was 4% from the measured density (root mean square) in 45 oxide glasses and dense films.", "g_per_cm3": 7.33}, "thermal_conductivity": {"method": "Calculated by the harmonic theory of Allen and Feldman, in r²SCAN+rVV10 without spin, by our plane-wave PAW DFT code. That relaxed the cell's atoms again at its volume, to 0.003 eV/Å, and found its force constants by perturbation theory, at 500 eV and Γ. They were interpolated to 4×4×4 wavevectors, with the long-ranged forces of the Born charges. A mode's diffusivity sums its couplings to the others by the heat flux, and we gave that sum's delta function a Gaussian's standard deviation of 1.2 meV, which is four spacings of the lower half of the modes. The modes have Bose–Einstein statistics, and the structure is frozen at every temperature. Anharmonicity, the long free paths of sound waves, any electrons' heat and a film's interfaces are left out.", "known_error": "It usually reads low, and it failed its check on films. For about 55 bulk oxide glasses at room temperature, it gave a median 0.8 of the measured value, and 0.65 to 1.1 for eight in ten. About a quarter of those were measured as diffusivities, which we multiplied by our own heat capacities. For 19 oxide and nitride films the median was 0.8 too, but that range was 0.5 to 1.6, and it predicted the changes between one laboratory's films no better than assuming none. In–Zn and In–Ga–Zn oxides read 0.45 to 0.75, and no oxide of Hf or Zr could be checked. Other temperatures are nearly unchecked, and the cold values can be much lower still, as Si₃N₄'s was at 100 K.", "at_300_k_w_per_m_k": 0.716, "along_x_y_and_z_at_300_k_w_per_m_k": [0.721, 0.738, 0.689], "by_temperature_w_per_m_k": {"100 K": 0.361, "150 K": 0.493, "200 K": 0.59, "250 K": 0.662, "300 K": 0.716, "400 K": 0.787, "500 K": 0.829, "600 K": 0.855}}, "dielectric_response": {"method": "Perturbation theory in r²SCAN+rVV10 by our DFT code, on a shifted 2×2×2 mesh, with the ions' part from the harmonic modes at Γ. One soft mode can dominate that part in a cell.", "known_error": "These weren't themselves checked against measurements. In 356 oxide cells both constants were a median 2% above those of a method in VASP, whose static constant erred by about 25% against measured oxides. That one was 1.6 to 1.8 times too high for five of nine films with much La or Zr, and only 0.4 to 0.6 of the four highest measured constants, those of Nb₂O₅, SrTa₂O₆, LaLuO₃ and a bismuth borate.", "electronic_dielectric_constant": 4.45, "static_dielectric_constant": 20.3, "mean_born_charges_e": {"Hf": 5.38, "O": -2.52, "Ta": 6.23, "Ti": 5.22}}, "run_times": ["r²SCAN+rVV10 relaxation, perturbation theory with a field and Allen–Feldman sums in our DFT code (98 atoms): 622 s on 16 vCPUs (AMD EPYC)."]}